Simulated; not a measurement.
{"formula": "Sc4MoRu5", "space_group": "P4/mmm", "property": "optical response and colour of a metal", "method": {"name": "r²SCAN", "program": "dft", "known_error": "In our tests on 21 metals, its reflectance near 633 nm missed the measured one by 4 percentage points in the median, but by 19 to 28 in copper, TiN and AuAl₂, and in an earlier test by 38 in VN."}, "notes": ["The spectrum is that of independent particles, without local fields or spin–orbit coupling. The free electrons' damping isn't calculated, but taken as 0.1 eV. The transitions between bands are smeared by 0.1 eV, and their lifetimes, which would smooth peaks and dips, are left out.", "A reflectance is a flat surface's at normal incidence, and the colour is that of its mirror reflection in daylight. They and ε are means over polarisations. The film is free-standing and has that mean ε, and the sunlight is AM1.5G. The sphere is far smaller than the wavelength, and a value for a range is a mean over photon energy.", "The lowest plasmon is taken as the first energy at which ε₁ rises through zero with an ε₂ under 2, or under 5 if that zero is sharp. The strongest peak of energy loss can lie far higher. Over 8 eV ε₁ often grazes zero, so the plasmon can be many eV wide, and another zero could have counted. Its energy hasn't been tested against measurement."], "values": {"unscreened_plasma_energy_of_free_electrons_eV": 4.92, "least_unscreened_plasma_energy_over_polarisations_eV": 2.62, "polarisation_of_plasmon_and_onset": "across c", "lowest_plasmon_eV": 10.95, "interband_onset_eV": null, "reflectance_percent": {"450 nm": 51, "550 nm": 50, "633 nm": 55, "650 nm": 55}, "permittivity_at_633_nm": {"ε1": 0.91, "ε2": 22}, "interband_ε2": {"0.5 eV": 61, "0.75 eV": 28, "1 eV": 27, "1.25 eV": 36, "1.5 eV": 22, "2 eV": 21, "3 eV": 20, "5 eV": 14}, "colour_CIELAB": {"L*": 77, "a*": 3, "b*": 0, "C*": 3}, "sunlight_absorbed_by_an_opaque_piece_percent": 41, "daylight_through_a_10_nm_film_percent": 23, "width_of_hyperbolic_range_eV": 0.0, "absorption_of_a_small_sphere_in_water_um2_per_um3": {"400 to 700 nm": 12, "700 to 1350 nm": 5.2}, "mean_interband_ε2_from_800_to_2500_nm": 31}, "structure": {"cell": {"a": 3.155, "c": 16.035}, "sites": [["Sc", "2g", 0, 0, 0.2023], ["Sc", "2g", 0, 0, 0.4001], ["Mo", "1a", 0, 0, 0], ["Ru", "1d", 0.5, 0.5, 0.5], ["Ru", "2h", 0.5, 0.5, 0.0915], ["Ru", "2h", 0.5, 0.5, 0.2968]], "relaxed_in": "r²SCAN", "starting_structure": "a calculated one from the Alexandria database"}, "ground_state": {"method": "r²SCAN", "program": "dft", "energy_above_hull_meV_per_atom": 58, "magnetic_order": "none"}, "notes_on_the_results": {"notes": ["The free electrons' plasma energy is 4.92 eV (5.7 across c and 2.6 along c). The plasmon is given for light polarised across c, where the crystal conducts best. That polarisation's ε₁ first rises through zero at 1.45 eV, but with an ε₂ of 18 that is too damped to count as a plasmon. The lowest zero that is sharp, or has little loss, is the plasmon at 10.95 eV.", "Up to 8 eV, the mean ε₂ of the transitions between bands has a local peak of 36 at 1.2 eV. For light polarised across c, the ε₂ of the transitions between bands is already over 1 at 0.3 eV, the lowest energy that is looked at, so no onset is given. A clear window, in which it stays under 1 just above the plasmon, is looked for only where the plasmon lies under 5 eV.", "At 633 nm, by axis, ε is 3.1 + 22i across c and −3.5 + 20i along c. Depending on the polarisation, it reflects 53% across c and 57% along c, a contrast of 4 points.", "The absorption of a small sphere of it in water has no strong, clear peak between 0.5 and 5 eV, but rises to 36 μm² per μm³ by 5 eV. The sphere's plasmon needs ε₁ near −3.5 and a small ε₂.", "From 1.46 eV to 2.06 eV, ε₁ is negative for one polarisation and positive for another, and that is the widest of several such stretches. But to count as hyperbolic it has to be larger in size than ε₂ in both, and no such range is 0.05 eV wide. Within that stretch it comes nearest at 1.56 eV, where ε is 5.2 + 20i across c and −11 + 28i along c."]}, "run_times": {"this_property": ["r²SCAN single point with independent-particle optics (10 atoms, 392 k-points, 170 bands, k·p interpolation between the k-points): 2.3 min on 4 vCPUs (AMD EPYC)."]}}